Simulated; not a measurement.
{"formula": "Zr4Pd2N", "space_group": "Fd-3m", "property": "shifts of the vibrations at Γ with pressure", "method": {"name": "harmonic modes at Γ, from force constants by perturbation theory in r²SCAN, in cells with 2% less and more volume, with the shape and atoms relaxed", "program": "The DFT code, with our own scripts for the modes and their slopes", "known_error": "In our only test on a metal, Sb, the slope was nearly twice the measured one, while in 14 insulators without moments, half of 62 measured slopes, all under 10 cm⁻¹ per GPa, were met within 0.4."}, "notes": ["A Grüneisen parameter is −d ln ν/d ln V, and a slope is that times the frequency over the bulk modulus, both at zero pressure and 0 K.", "In our tests, two codes' Grüneisen parameters differed by up to 0.15 for lines above 170 cm⁻¹, and mostly by up to 0.4 for those from 90 to 150, and none under 90 was compared. For a line near 90 cm⁻¹ that pressure softens fast, they were −5.9 and −4.4.", "In our tests on 20 non-magnetic metals in r²SCAN, 1.5 times the k-points along each axis changed the highest line's Grüneisen parameter by 3% or less in 18, and by 10 and 14% in the other two.", "The k-points can move a metal's low modes far: in our tests a denser mesh raised one by half in one metal, and made a large imaginary one real in another."], "caution": "Some of these results are doubtful; see the notes after them.", "values": {"highest_mode_slope_cm-1_per_GPa": 4.6, "highest_mode_gruneisen_parameter": 1.61, "least_gruneisen_parameter_of_modes_from_50_cm-1": -0.5, "modes": [{"frequency_cm-1": 57, "symmetry": "T1u", "allowed_in": "infrared", "gruneisen_parameter": 1.4, "slope_cm-1_per_GPa": 0.5, "kinetic_energy_and_motion": "Pd 64%, Zr 36%"}, {"frequency_cm-1": 75, "symmetry": "Eu", "allowed_in": "neither Raman nor infrared", "gruneisen_parameter": -0.5, "slope_cm-1_per_GPa": -0.2, "kinetic_energy_and_motion": "Zr 63%, Pd 37%"}, {"frequency_cm-1": 80, "symmetry": "A2u", "allowed_in": "neither Raman nor infrared", "gruneisen_parameter": 1.8, "slope_cm-1_per_GPa": 0.9, "kinetic_energy_and_motion": "Pd 81%, Zr 19%"}, {"frequency_cm-1": 88, "symmetry": "T2g", "allowed_in": "Raman", "gruneisen_parameter": 1.1, "slope_cm-1_per_GPa": 0.6, "kinetic_energy_and_motion": "Pd 90%"}, {"frequency_cm-1": 97, "symmetry": "T2u", "allowed_in": "neither Raman nor infrared", "gruneisen_parameter": 0.7, "slope_cm-1_per_GPa": 0.4, "kinetic_energy_and_motion": "Pd 73%, Zr 27%"}, {"frequency_cm-1": 102, "symmetry": "T1g", "allowed_in": "neither Raman nor infrared", "gruneisen_parameter": 1.2, "slope_cm-1_per_GPa": 0.8, "kinetic_energy_and_motion": "Pd 62%, Zr 38%"}, {"frequency_cm-1": 112, "symmetry": "T1u", "allowed_in": "infrared", "gruneisen_parameter": 1.5, "slope_cm-1_per_GPa": 1.0, "kinetic_energy_and_motion": "Pd 57%, Zr 42%"}, {"frequency_cm-1": 118, "symmetry": "T2u", "allowed_in": "neither Raman nor infrared", "gruneisen_parameter": 1.7, "slope_cm-1_per_GPa": 1.2, "kinetic_energy_and_motion": "Zr 90%"}, {"frequency_cm-1": 122, "symmetry": "A1g", "allowed_in": "Raman", "gruneisen_parameter": 2.4, "slope_cm-1_per_GPa": 1.8, "kinetic_energy_and_motion": "Pd 98%"}, {"frequency_cm-1": 125, "symmetry": "Eg", "allowed_in": "Raman", "gruneisen_parameter": 1.8, "slope_cm-1_per_GPa": 1.4, "kinetic_energy_and_motion": "Pd 82%, Zr 18%"}, {"frequency_cm-1": 130, "symmetry": "T1g", "allowed_in": "neither Raman nor infrared", "gruneisen_parameter": 3.4, "slope_cm-1_per_GPa": 2.7, "kinetic_energy_and_motion": "Zr 100%"}, {"frequency_cm-1": 133, "symmetry": "T2g", "allowed_in": "Raman", "gruneisen_parameter": 2.0, "slope_cm-1_per_GPa": 1.6, "kinetic_energy_and_motion": "Pd 92%"}, {"frequency_cm-1": 135, "symmetry": "Eu", "allowed_in": "neither Raman nor infrared", "gruneisen_parameter": 1.1, "slope_cm-1_per_GPa": 0.9, "kinetic_energy_and_motion": "Zr 51%, Pd 48%"}, {"frequency_cm-1": 150, "symmetry": "Eg", "allowed_in": "Raman", "gruneisen_parameter": 1.4, "slope_cm-1_per_GPa": 1.3, "kinetic_energy_and_motion": "Zr 82%, Pd 18%"}, {"frequency_cm-1": 151, "symmetry": "T2g", "allowed_in": "Raman", "gruneisen_parameter": 0.9, "slope_cm-1_per_GPa": 0.8, "kinetic_energy_and_motion": "Zr 86%"}, {"frequency_cm-1": 154, "symmetry": "T1g", "allowed_in": "neither Raman nor infrared", "gruneisen_parameter": 1.9, "slope_cm-1_per_GPa": 1.8, "kinetic_energy_and_motion": "Zr 63%, Pd 37%"}, {"frequency_cm-1": 164, "symmetry": "T1u", "allowed_in": "infrared", "gruneisen_parameter": 1.3, "slope_cm-1_per_GPa": 1.3, "kinetic_energy_and_motion": "Zr 96%"}, {"frequency_cm-1": 177, "symmetry": "T2u", "allowed_in": "neither Raman nor infrared", "gruneisen_parameter": 1.74, "slope_cm-1_per_GPa": 1.9, "kinetic_energy_and_motion": "Zr 88%"}, {"frequency_cm-1": 186, "symmetry": "T1u", "allowed_in": "infrared", "gruneisen_parameter": 2.56, "slope_cm-1_per_GPa": 2.9, "kinetic_energy_and_motion": "Zr 65%, Pd 35%"}, {"frequency_cm-1": 195, "symmetry": "A2u", "allowed_in": "neither Raman nor infrared", "gruneisen_parameter": 2.64, "slope_cm-1_per_GPa": 3.1, "kinetic_energy_and_motion": "Zr 81%, Pd 19%"}, {"frequency_cm-1": 201, "symmetry": "Eu", "allowed_in": "neither Raman nor infrared", "gruneisen_parameter": 1.87, "slope_cm-1_per_GPa": 2.3, "kinetic_energy_and_motion": "Zr 85%, Pd 15%"}, {"frequency_cm-1": 202, "symmetry": "T1u", "allowed_in": "infrared", "gruneisen_parameter": 1.17, "slope_cm-1_per_GPa": 1.4, "kinetic_energy_and_motion": "Zr 95%"}, {"frequency_cm-1": 205, "symmetry": "T2u", "allowed_in": "neither Raman nor infrared", "gruneisen_parameter": 1.78, "slope_cm-1_per_GPa": 2.2, "kinetic_energy_and_motion": "Zr 93%"}, {"frequency_cm-1": 211, "symmetry": "A2u", "allowed_in": "neither Raman nor infrared", "gruneisen_parameter": 1.07, "slope_cm-1_per_GPa": 1.4, "kinetic_energy_and_motion": "Zr 100%"}, {"frequency_cm-1": 211, "symmetry": "T1u", "allowed_in": "infrared", "gruneisen_parameter": 1.51, "slope_cm-1_per_GPa": 1.9, "kinetic_energy_and_motion": "Zr 99%"}, {"frequency_cm-1": 219, "symmetry": "A1g", "allowed_in": "Raman", "gruneisen_parameter": 0.93, "slope_cm-1_per_GPa": 1.2, "kinetic_energy_and_motion": "Zr 98%"}, {"frequency_cm-1": 220, "symmetry": "T2g", "allowed_in": "Raman", "gruneisen_parameter": 1.48, "slope_cm-1_per_GPa": 2.0, "kinetic_energy_and_motion": "Zr 98%"}, {"frequency_cm-1": 233, "symmetry": "T2g", "allowed_in": "Raman", "gruneisen_parameter": 1.69, "slope_cm-1_per_GPa": 2.4, "kinetic_energy_and_motion": "Zr 99%"}, {"frequency_cm-1": 404, "symmetry": "T2u", "allowed_in": "neither Raman nor infrared", "gruneisen_parameter": 1.94, "slope_cm-1_per_GPa": 4.8, "kinetic_energy_and_motion": "N 97%; stretches Zr–N"}, {"frequency_cm-1": 418, "symmetry": "T1u", "allowed_in": "infrared", "gruneisen_parameter": 2.32, "slope_cm-1_per_GPa": 5.9, "kinetic_energy_and_motion": "N 95%; stretches Zr–N"}, {"frequency_cm-1": 458, "symmetry": "T1u", "allowed_in": "infrared", "gruneisen_parameter": 1.69, "slope_cm-1_per_GPa": 4.7, "kinetic_energy_and_motion": "N 98%; stretches Zr–N"}, {"frequency_cm-1": 461, "symmetry": "A2u", "allowed_in": "neither Raman nor infrared", "gruneisen_parameter": 1.93, "slope_cm-1_per_GPa": 5.4, "kinetic_energy_and_motion": "N 100%; stretches Zr–N"}, {"frequency_cm-1": 466, "symmetry": "Eu", "allowed_in": "neither Raman nor infrared", "gruneisen_parameter": 1.61, "slope_cm-1_per_GPa": 4.6, "kinetic_energy_and_motion": "N 98%; stretches Zr–N"}], "bulk_modulus_GPa": 164}, "structure": {"origin_choice": 2, "cell": {"a": 12.487}, "sites": [["Zr", "16c", 0, 0, 0], ["Zr", "48f", 0.4441, 0.125, 0.125], ["Pd", "32e", 0.2152, 0.2152, 0.2152], ["N", "16d", 0.5, 0.5, 0.5]], "relaxed_in": "r²SCAN", "starting_structure": "a calculated one from the Materials Project"}, "ground_state": {"method": "r²SCAN", "program": "dft", "energy_above_hull_meV_per_atom": 0, "magnetic_order": "none"}, "notes_on_the_results": {"notes": ["If it's really a metal, free electrons largely hide the infrared lines.", "A separate calculation of its harmonic spectrum, by frozen waves, found no imaginary mode at its own wavevectors."]}, "run_times": {"this_property": ["r²SCAN relaxation in a fixed cell, 3 runs (28 atoms, 6×6×6 k-mesh, 3 steps): 32 to 44 s each on 16 vCPUs (Intel Xeon), summing to 1.9 min.", "r²SCAN DFPT Γ-point phonons with their ground state, 3 runs (28 atoms, 6×6×6 k-mesh): 58 to 90 min each on 16 vCPUs, summing to 3.9 h.", "Together these used 63 vCPU-hours."]}}